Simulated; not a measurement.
{"formula": "CdZnSe2", "space_group": "Pmn2_1", "property": "point defect", "of": {"defect": "In on Cd's site"}, "method": {"name": "DD-RSH-CAM supercell at one k-point, with the atoms held where r²SCAN+rVV10 left them after a search in PBEsol, and corrected for its size", "program": "VASP 6.6.1, with our DFT code for the band gap and the permittivities, and pydefect 0.10.1 for the correction", "known_error": "Seventeen donors' levels were 0.19 eV from measured ones on average, but the six deeper than 0.1 eV were 0.4 off and the worst 1.7."}, "notes": ["Charges from +1 to −1 were calculated, in a supercell of 48 atoms whose images lie 9.9 Å apart. There, at one mean-value k-point, away from Γ, VASP relaxed twelve defect structures with PBEsol, and then, with r²SCAN+rVV10, the best at each charge that the defect held. A relaxation stops, often at its first step in the second functional, once it is predicted to gain under 4 meV more in the first or 8 meV in the second, and that gain is counted. One that runs out of steps may have up to 50 meV left. The size correction (after Kumagai and Oba) uses a static permittivity of 9.4 to 9.8 by axis.", "Only the nearest neighbours are listed, so longer bonds may be left out.", "A shallow level's depth isn't the hybrid's own, since the model takes its mass and permittivity from the study in r²SCAN.", "The remaining notes are on the crystal's structure and ground state.", "The gap in r²SCAN+rVV10 is typically 20 to 30% too narrow, by our tests."], "values": {"host_band_gap_eV": 2.41, "stable_charges": [1, 0], "transition_levels": [{"charges": "+1/0", "above_valence_band_eV": 2.39, "below_conduction_band_eV": 0.02, "kind": "shallow donor"}]}, "structure": {"cell": {"a": 4.119, "b": 7.26, "c": 6.751}, "sites": [["Cd", "2a", 0, 0.0935, 0], ["Zn", "2a", 0, 0.4228, 0.4973], ["Se", "2a", 0, 0.1042, 0.6106], ["Se", "2a", 0, 0.4351, 0.1325]], "relaxed_in": "r²SCAN+rVV10", "starting_structure": "a calculated one from the Alexandria database"}, "ground_state": {"method": "r²SCAN+rVV10", "program": "our DFT code", "energy_above_hull_meV_per_atom": 17, "magnetic_order": "none"}, "notes_on_the_results": {"notes": ["VASP then ran DD-RSH-CAM on three of the defect's structures and on the perfect cell, with the atoms held. Those are the states that were stable in r²SCAN or might become so, and the hybrid hasn't tested any other charge. The valence-band top is the perfect cell's highest level, moved by r²SCAN's step from its k-point to the true top, and the gap of 2.4 eV is DD-RSH-CAM's by our DFT code. DD-RSH-CAM's share of exact exchange falls from 100% at short range to 16% at long range, which is the inverse of the crystal's electronic permittivity, and is half way between at 0.4 Å.", "As the Fermi level rises through the gap, the defect's charge goes from +1 to 0. (+1/0) is shallow: no deeper state of its electron was found, and a hydrogen-like model with a calculated band mass of 0.12 free-electron masses binds it by roughly 0.019 eV. No negative state was found to be stable in the gap (though the crossing (+1/−1) lies only 0.33 eV inside the conduction band).", "Counting from the valence-band top, the study from r²SCAN+rVV10's energies, in HSE06's gap of 1.8 eV, has (+1/0) shallow, about 0.019 eV from the conduction-band bottom by a hydrogen-like model.", "At a charge of +1, it has 4 Se at 2.55 to 2.60 Å, where Cd had 4 Se at 2.63 Å.", "The remaining notes are on the crystal's structure and ground state.", "Another structure of this formula, one built by analogy in space group I-42d, lies 13 meV per atom below the crystal."]}, "run_times": {"this_property": ["Our DFT code, r²SCAN DFPT permittivity and Born charges with their ground state (8 atoms, 128 k-points, further k-points of its own for the field's response): 1.7 min on 16 vCPUs (AMD EPYC).", "Our DFT code, RPA@r²SCAN dielectric matrix at one q-point with its ground state (8 atoms, 2 k-points, 842 empty bands, 150 eV screening cutoff): 16 s on 16 vCPUs (AMD EPYC).", "Our DFT code, DD-RSH-CAM single point (8 atoms, 108 k-points): 2.4 min on 16 vCPUs (AMD EPYC).", "Our DFT code, r²SCAN single point, 2 runs (8 atoms): 6 s (54 k-points) and 13 s (180 k-points) on 4 vCPUs (AMD EPYC).", "Our DFT code, r²SCAN single point with band energies, 3 runs (8 atoms): from 7 s (54 k-points, bands at 4 k-points) to 16 s (108 k-points, bands at 4 k-points) on 4 vCPUs (AMD EPYC), summing to 36 s.", "Our DFT code, HSE06 single point (8 atoms, 108 k-points): 83 s on 16 vCPUs (AMD EPYC).", "Our DFT code, r²SCAN DFPT Γ-point phonons, permittivity and Born charges with their ground state (8 atoms, 128 k-points, further k-points of its own for the field's response): 2.5 min on 16 vCPUs (AMD EPYC).", "pydefect, finite-size charge corrections, 19 runs: 2 to 3 s each on 4 vCPUs (AMD EPYC), summing to 42 s.", "Its runs, timed or not, include those on the perfect crystal, and the semilocal search for the defect's structures."]}}